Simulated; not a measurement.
{"formula": "GaZrF5", "space_group": "P2_1/c", "property": "electric field gradients and quadrupole couplings", "method": {"name": "r²SCAN", "program": "dft", "known_error": "In our tests on 74 crystals, 83 quadrupole couplings of various elements lay typically 10% from the measured ones, and within 25% four times in five, though small ones can be far off."}, "notes": ["The gradients are for atoms at rest. Vzz is the tensor's principal value of largest size. A coupling is the size of eQVzz/h, for the isotope's tabulated quadrupole moment Q (Stone, IAEA, INDC(NDS)-0833, 2021). A site's number counts its element's sites in the structure's order.", "The remaining notes are on the crystal's structure and ground state.", "The gap of a halide in r²SCAN is typically 25 to 35% too narrow, by our tests."], "caution": "Some of these results are doubtful; see the notes after them.", "structure": {"cell": {"a": 6.698, "b": 8.001, "c": 7.87, "beta": 108.39}, "sites": [["Ga", "4e", 0.0295, 0.0984, 0.3353], ["Zr", "4e", 0.4911, 0.6607, 0.6622], ["F", "4e", 0.1843, 0.7084, 0.6405], ["F", "4e", 0.2017, 0.2236, 0.715], ["F", "4e", 0.3118, -0.002, 0.9516], ["F", "4e", 0.4816, 0.5632, 0.2054], ["F", "4e", 0.4983, 0.213, 0.5628]], "relaxed_in": "r²SCAN", "starting_structure": "a guess, made by putting other elements into another crystal's structure, and relaxing or resizing it with learned potentials"}, "values": {"sites": {"Ga": {"Vzz_1e21_V_per_m2": 5.26, "asymmetry": 0.58, "Vzz_axis": "at 88° to its shortest bond (to F)", "isotope": "69Ga", "quadrupole_coupling_size_MHz": 21.7, "highest_NQR_line_MHz": 11.5}, "Zr": {"Vzz_1e21_V_per_m2": -4.38, "asymmetry": 0.69, "isotope": "91Zr", "quadrupole_coupling_size_MHz": 18.7, "highest_NQR_line_MHz": 5.2}, "F1": {"Vzz_1e21_V_per_m2": 7.19, "asymmetry": 0.36}, "F2": {"Vzz_1e21_V_per_m2": -6.01, "asymmetry": 0.91}, "F3": {"Vzz_1e21_V_per_m2": 5.76, "asymmetry": 0.86}, "F4": {"Vzz_1e21_V_per_m2": 9.4, "asymmetry": 0.44}, "F5": {"Vzz_1e21_V_per_m2": 9.65, "asymmetry": 0.4}}}, "ground_state": {"method": "r²SCAN", "program": "dft", "energy_above_hull_meV_per_atom": 90, "magnetic_order": "none"}, "notes_on_the_results": {"notes": ["By Löwdin's projections, Ga's p orbital along the axis of Vzz holds 0.16 electrons, and the two across it 0.27 each on average. These counts move charge from anions to cations, so they compare only between sites with like neighbours, and to about 0.03 electron. In our tests an imbalance of under 0.2 electron followed the gradient poorly.", "Where the asymmetry is near 1, Vzz's sign and axis say little.", "The remaining notes are on the crystal's structure and ground state.", "The crystal's relaxation moved far from the starting structure."]}, "run_times": {"this_property": ["r²SCAN single point with electric field gradients (28 atoms, 120 k-points): 13 s on 16 vCPUs (AMD EPYC).", "r²SCAN single point (28 atoms, 120 k-points): 21 s on 16 vCPUs (AMD EPYC).", "Together these used 9.1 vCPU-minutes."]}}